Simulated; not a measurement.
{"film": "amorphous Ga–Zn oxide (Ga:Zn = 1:5)", "defect": "one H in an oxygen vacancy", "series": "Single H atoms in oxygen vacancies in amorphous Ga–Zn oxide (Ga:Zn = 1:5), from site to site", "method": "Plane-wave PAW DFT in our DFT code, at the one k-point (¼, ¼, ¼) and at the film's own fixed lattice. r²SCAN found the structures, with the middle of a smooth cutoff at 330 eV in the searches and then at 540 eV. HSE06, DD-PBE0 and HISS are single points at those structures, at 510 eV. DD-PBE0 has 1/ε∞ = 0.288 of exact exchange, by the film's calculated ε∞, and HISS is a double range-separated hybrid. An even number of electrons was relaxed without spin, and then tested for a lower magnetic state in r²SCAN, but in the hybrids only at saddles with a narrow gap. \"HSE06, relaxed\" is no single point, but has each structure converged again in HSE06. At each charge DFT relaxed starting structures about the site, and for a full shell that stayed there a learned potential proposed more. The lowest form at the site was taken, which needn't be the lowest in the cell. Where hops were searched, it then settled, step by step, into any lower minimum that it reaches with its electrons kept, either over less than 0.2 eV or, if that minimum is no hop away, by a way no higher than its lowest hop. Values are for the settled form unless they say otherwise. Only forms with the H on metal were searched, and a hydroxyl beside trapped electrons may lie lower. Further electrons count as the defect's if a metal within 4.2 Å of the H has a good share of them, so their trap may be a new bond beside it. Some starts at −1 moved metals or an O by 1 to 3 Å to make room for one, and how fast such a form arises is unknown. The learned potential followed up only the first round of those starts, and only where that gave a new or lower form. A formation energy has the Fermi level at the conduction edge, counts O from ½O₂ and H from ½H₂ at rest, and has Kumagai and Oba's correction for a charge's images. A level (q/q′) is the Fermi level at which those charges tie. Levels are counted from the same method's conduction edge in the perfect cell, with its atoms at rest, so a negative one is in the gap and a positive one in the band. That edge is at Γ, from a 2×2×2 mesh. Electrons that spread over more than a quarter of the atoms are the band's, and give no value. Atoms' shares and charges, lengths and harmonic wavenumbers are r²SCAN's. A free energy adds the ideal gas and three modes for each atom that comes or goes, and no other change in the film's vibrations or edges. To see whether the glass itself had relaxed, each full shell's form was undone, with any missing O put back in the best of up to 25 holes. A form one hop away wasn't, and may include such a gain. It's the end of one of the lowest few hops, and others may end lower. In, Ga and Zn count as bonded to O within 2.65, 2.35 and 2.5 Å, and to H within 2.45, 2.2 and 2.25. A bond to O is broken or made if it passes that by 0.15 Å on both sides. Coordinates are in Å from the O, the vacant site, the H or the middle of two H.", "film's_making": "The film is modelled by 7 cubic, periodic and stoichiometric cells of 150 atoms, with no surface and no hydrogen of their own. A learned potential cooled each from a melt, at 30 K/ps from 1,900 to 700 K, at no pressure. Most compositions were cooled more slowly, but those like this one then tend to crystallise. 1 more of this film's cells was dropped for beginning to crystallise. r²SCAN relaxed the cells to zero pressure, though a cube keeps a shear stress of about 1 GPa, and aged them: it put a vacancy (neutral, and +2) or a proton at each O, or a hydride beside each metal atom, relaxed, undid that and relaxed again, and kept any form that was over 0.04 eV lower with no O–O or metal–metal bond. A wider search can still find lower ones. A sputtered or ALD film isn't made so, and its structure may differ.", "known_errors": "At 34 sites r²SCAN's search was repeated with twice the effort and another seed. Of their 60 forms, 49 kept their energy within 0.05 eV. Seven came out lower, by up to 0.4 eV (about 30% of r²SCAN's gap), and four higher, by up to 0.75. Forms in five compositions were relaxed again in cells eight times as large, in r²SCAN at the lower cutoff and with no new search. Some bare vacancies then gave their electrons to the band, and fell by 0.4 to 1.5 eV (30% of r²SCAN's gap or more), so the small cell can hold forms that a film wouldn't. They were all three neutral ones whose filled level lay within 0.3 eV of the conduction edge, three of 13 from there to 0.7, and seven of nine at +1 within 0.6, but none of 13 deeper forms. With electrons kept at the defect, 39 levels moved by 0.05 eV (root mean square; 4% of that gap), and 81 formation energies by 0.06, but 20 others, in which more than five atoms move over 0.5 Å, by 0.18 (15%). At the same structures, 16 r²SCAN levels differed in VASP by 0.04 eV, and 40 formation energies by 0.07 (root mean squares; 3 and 5% of the gap). From each method's conduction edge, 29 levels lay on average 0.57 eV higher in r²SCAN than in the RPA with G₀W₀'s edge, and 0.40 higher in HSE06 (19 and 14% of G₀W₀'s gap). DD-PBE0's and HISS's differed from the RPA's by 2 and 5% of it (root mean squares), though their gaps are 17% wider. Those tests were made before starts that rearrange the film were added at −1. With about twice the starts, that form's energy then stayed within 0.05 eV at 11 of 16 sites, fell at two, by up to 0.7 eV (about half of r²SCAN's gap), and rose at three, by up to 0.5. In cells eight times as large, 20 forms with two electrons trapped beside one H were relaxed again too. Five of the nine whose filled level lay over r²SCAN's conduction edge or within 0.3 eV of it gave them to the band, but none of 11 deeper ones. With their electrons kept, their levels moved by 0.05 eV (root mean square; 3% of r²SCAN's gap). ", "lab_check": "We found no measured thermodynamic level or formation energy of this defect in an amorphous film, so those and their trends with composition are unchecked. In crystalline ZnO, r²SCAN makes H on an O site a shallow donor, as is observed. Five of hydrogen's harmonic wavenumbers in crystalline ZnO and In₂O₃ were 5.3% from measured ones in r²SCAN (root mean square, with the stretches' anharmonicity taken out), which just misses our bar of 5%. This defect's two were 8% low and 5% high. HSE06's gap of amorphous InGaZnO₄ is 21% under measured ones, and DD-PBE0's and HISS's are 8 to 9% over.", "cell": {"atoms": "Ga12 Zn60 O78", "side_Å": 12.43, "film's_density_g/cm³": 5.27}, "site": "cell 1, site 76 (Zn4), an O that was chosen at random, apart from its cell's others", "that_O_in_the_perfect_film": {"its_metals_(and_how_many_O_each_has)": "Zn at 1.89 Å (3 O), Zn at 1.94 Å (4 O), Zn at 1.96 Å (4 O), Zn at 2.19 Å (5 O)", "Bader_charge_e": -1.26, "electron's_potential_energy_over_the_mean_at_O_eV": -0.08, "atoms_within_3.5_Å_xyz": "O 0.00 0.00 0.00; Zn 0.46 1.76 -0.50; Zn -1.01 -0.52 1.57; Zn -1.40 -0.25 -1.35; Zn 1.45 -1.44 -0.77; O 0.00 -1.66 -2.05; O 2.60 -0.96 0.87; O -0.42 2.82 0.82; O 0.19 -1.82 2.59; O -2.41 1.49 -1.44; O -2.46 -1.88 -1.00; O -1.19 0.92 2.95; Ga -0.02 2.25 2.47"}, "cell's_gap_eV": {"r²SCAN": 1.38, "HSE06": 2.58, "DD-PBE0": 3.65, "HISS": 3.5, "HSE06, relaxed": 2.58}, "calculated_static_permittivity_in_the_correction": 11.1, "charges": [{"charge": "+1", "starting_structures": "28", "hydrogen_is": "H on metal", "hydrogen": [{"nearest_O_Å": 2.775, "its_metals": "Zn at 1.62 Å (3 O), Zn at 1.65 Å (3 O)", "Bader_charge_e": -0.38}], "from_the_chosen_site_Å": 0.48, "film's_change": {"furthest_move": "Zn by 1.76 Å", "move_over_0.5_Å": "7 Zn and 3 O", "bonds_broken": "6 Zn–O", "bonds_made": "8 Zn–O"}, "H's_wavenumbers_cm⁻¹": [1601, 1245, 519], "formation_energy_eV": {"r²SCAN": 2.43, "HSE06": 2.52, "DD-PBE0": 2.95, "HISS": 2.82, "HSE06, relaxed": 2.53}, "of_which_the_images'_correction_in_r²SCAN_eV": 0.08, "a_lower_form_one_hop_away": {"hop": "from H on metal to a hydroxyl", "barrier_in_r²SCAN_eV": 1.33, "formation_energy_eV": {"r²SCAN": 2.35, "HSE06": 2.47, "DD-PBE0": 2.97, "HISS": 3.15, "HSE06, relaxed": 2.48}}, "to_add_for_a_free_energy_eV": {"note": "Those two gases can't be in equilibrium together. In H₂, water sets a far lower potential for O, which wasn't calculated."}}, {"charge": "0", "starting_structures": "12, of which 1 gave electrons to the conduction band", "hydrogen_is": "H on metal", "hydrogen": [{"nearest_O_Å": 2.721, "its_metals": "Zn at 1.61 Å (3 O), Zn at 1.70 Å (3 O)", "Bader_charge_e": -0.4}], "trapped_electrons": {"of_the_highest_filled_level": "Zn with 2 O has 24% (and gains 0.30 e), Zn with 3 O has 11% (and gains 0.22 e)", "closest_of_those_metals": "Zn–Zn at 2.61 Å, against 2.87 in the perfect film"}, "from_the_chosen_site_Å": 0.54, "film's_change": {"furthest_move": "O by 0.69 Å", "move_over_0.5_Å": "1 O and 1 Zn", "bonds_made": "1 Zn–O"}, "trapped_electrons'_Kohn–Sham_level_eV": {"r²SCAN": 0.23, "HSE06": -0.2, "DD-PBE0": -1.09, "HISS": -0.58}, "formation_energy_eV": {"r²SCAN": 3.56, "HSE06": 3.47, "DD-PBE0": 3.52, "HISS": 3.78, "HSE06, relaxed": 3.46}}, {"charge": "−1", "starting_structures": "107, of which 38 gave electrons to the conduction band, 5 went to another place or bonding and 3 trapped their charge elsewhere in the film", "hydrogen_is": "H on metal", "hydrogen": [{"nearest_O_Å": 2.424, "its_metals": "Zn at 1.58 Å (2 O), Zn at 1.77 Å (2 O)", "Bader_charge_e": -0.39}], "trapped_electrons": {"of_the_highest_filled_level": "Zn with 2 O has 23% (and gains 0.76 e), Zn with 2 O has 11% (and gains 0.29 e), Zn with 3 O has 10% (and gains 0.22 e)", "closest_of_those_metals": "Zn–Zn at 2.48 Å, against 3.15 in the perfect film"}, "from_the_chosen_site_Å": 1.38, "film's_change": {"furthest_move": "O by 2.12 Å", "move_over_0.5_Å": "8 O, 5 Zn and 1 Ga", "bonds_broken": "1 Ga–O and 5 Zn–O", "bonds_made": "1 Ga–O and 6 Zn–O"}, "atoms_within_3.5_Å_xyz": "H 0.00 0.00 0.00; Zn 0.48 1.45 0.38; Zn -1.57 -0.45 0.68; O 0.32 -2.34 -0.54; Zn 0.68 -1.52 -2.17; O -2.49 1.20 -0.01; O 1.40 0.14 -2.61; O -0.10 2.24 2.01; O 1.89 2.45 -0.39; Zn 1.93 -2.45 0.39; Zn -0.88 -1.07 3.00; O -2.43 -2.24 0.34", "H's_wavenumbers_cm⁻¹": [1678, 1002, 415], "trapped_electrons'_Kohn–Sham_level_eV": {"r²SCAN": -0.51, "HSE06": -1.24, "DD-PBE0": -2.2, "HISS": -1.77}, "formation_energy_eV": {"r²SCAN": 3.78, "DD-PBE0": 2.92, "HISS": 3.21}, "of_which_the_images'_correction_in_r²SCAN_eV": 0.1, "to_add_for_a_free_energy_eV": {"note": "Those two gases can't be in equilibrium together. In H₂, water sets a far lower potential for O, which wasn't calculated."}}], "level_(+1/−1)_from_the_conduction_edge_eV": {"r²SCAN": 0.67, "HSE06": 0.41, "DD-PBE0": -0.01, "HISS": 0.19}, "that_level_with_the_lower_forms_one_hop_away_eV": {"r²SCAN": 0.71, "HSE06": 0.44, "DD-PBE0": -0.02, "HISS": 0.03}, "stable_charge_at_the_conduction_edge,_before_any_hop": {"r²SCAN": "+1", "HSE06": "+1", "DD-PBE0": "−1", "HISS": "+1"}, "those_methods_agree_on_it": false, "formation_energy_of_this_site's_vacancy_with_no_H,_before_any_settling_elsewhere,_by_charge_eV": {"+2": {"HSE06": 3.68, "DD-PBE0": 4.58, "HISS": 4.42, "HSE06, relaxed": 3.69}, "0": {"r²SCAN": 3.02, "HSE06": 2.89, "DD-PBE0": 2.95, "HISS": 3.24, "HSE06, relaxed": 2.88}}, "energy_of_filling_it_from_H₂,_for_each_H,_with_electrons_at_the_conduction_edge_eV": {"from charge 0 to +1": {"DD-PBE0": -0.01}}, "notes": ["At charge +1, the film doesn't go back once the defect is undone, but in r²SCAN stays 0.36 eV over where it began.", "At charge 0, in r²SCAN, HSE06, HISS and relaxed HSE06, the highest filled level lies over the conduction edge or within 0.6 eV of it, so in a larger cell the band may take its electrons.", "At charge −1, relaxing in HSE06 led to another structure, with a move of 0.6 Å, so that has no value.", "At charge −1, the film doesn't go back once the defect is undone, but in r²SCAN stays 0.12 eV over where it began."], "note_on_the_runs": "A run of rough relaxations has up to four, with the time of all and the steps of the longest.", "run_times": ["rough r²SCAN relaxations of a search, in our DFT code, 82 runs (150 atoms): 58 to 3,314 s each on 4 vCPUs (AMD EPYC, AMD EPYC 9755, Intel Xeon).", "relaxations with a learned potential, and not DFT, 2 runs (150 atoms): 4 to 5 s each on one shared H100.", "r²SCAN relaxation and single point, in our DFT code, 7 runs (150 atoms): 200 to 406 s each on 8 vCPUs (AMD EPYC, AMD EPYC 9755, Intel Xeon).", "single points in HSE06, DD-PBE0, HISS, with the search for lower states, in our DFT code, 4 runs (150 atoms): 46 to 80 s each on one H100.", "HSE06 relaxation and single point, in our DFT code, 4 runs (150 atoms): 22 to 39 s each on one H100.", "r²SCAN force constants by finite differences, in our DFT code, 3 runs (150 atoms): 144 to 255 s each on 8 vCPUs (AMD EPYC, AMD EPYC 9755).", "the molecule O₂ in each method, in our DFT code (2 atoms): 270 s on 8 vCPUs (AMD EPYC).", "the molecule H₂ in each method, in our DFT code (2 atoms): 46 s on one H200.", "rough r²SCAN relaxations of a search, in our DFT code (150 atoms): 29 s on 8 vCPUs (AMD EPYC).", "single points in HSE06, DD-PBE0, HISS, with the search for lower states, in our DFT code (150 atoms): 35 s on one H200.", "HSE06 relaxation and single point, in our DFT code (150 atoms): 19 s on one H200.", "single points in r²SCAN, HSE06, DD-PBE0, HISS, with the search for lower states, in our DFT code (150 atoms): 97 s on one H200.", "single points in HSE06, with the search for lower states, in our DFT code (150 atoms): 37 s on one H200."]}